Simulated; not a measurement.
{"formula": "C22H22N4", "space_group": "P-1", "property": "orbital make-up of the electronic states", "method": {"name": "r²SCAN+rVV10, with Löwdin's projections of the states", "program": "our DFT code", "known_error": "In our tests on 61 crystals, our DFT code and VASP agreed within 0.05 eV on a centre and 1 point on a share nine times in ten, but another choice of orbitals often changes a share by 10 to 60% of itself, and typically moves a centre by 0.1 eV, or by 0.3 for an early metal's d and 0.7 for a metal's p."}, "notes": ["Our DFT code projects the states on free atoms' orbitals, made orthogonal by Löwdin's method, and our own script averages over energy, so counts and shares are approximate.", "A shell's centre is the mean energy of the middle 80% of its filled states, over all its element's atoms, and its marks are the means around their 10% and 90% points. Its count includes its share of the bonds, so a formally empty shell has one too.", "What a shell has below the lowest energy that is counted, as in the 2s bands of N, O and F, is left out, so its count can be short.", "Energies are from the valence-band top, and states are counted down to −12 eV. A shell may have gaps between its marks, so its centre is a mean and needn't be a level. Weight in a distant band can pull a mark far out, and the centre too.", "The shares of the highest filled and the lowest empty state are means over any states that are degenerate with them. Those within 0.3 eV can differ, since a flatter band nearby can outweigh that state.", "The rest of the states lies in shells that aren't named, such as most elements' outer s, or in no orbital, as between the atoms.", "The remaining notes are on the crystal's structure and ground state.", "In a crystal of molecules, the gap in r²SCAN+rVV10 was typically 35 to 45% narrower than by G₀W₀ in our tests."], "structure": {"cell": {"a": 6.306, "b": 7.241, "c": 9.925, "alpha": 75.99, "beta": 78.61, "gamma": 73.13}, "sites": [["C", "2i", 0.0181, 0.4878, 0.2035], ["C", "2i", 0.0205, 0.799, 0.4405], ["C", "2i", 0.0864, 0.6799, 0.5776], ["C", "2i", 0.1148, 0.9496, 0.2085], ["C", "2i", 0.1972, 0.4592, 0.8315], ["C", "2i", 0.2222, 0.1408, 0.5757], ["C", "2i", 0.3076, 0.6341, 0.6037], ["C", "2i", 0.3152, 0.9734, 0.1016], ["C", "2i", 0.3638, 0.5229, 0.7322], ["C", "2i", 0.3565, 0.9008, 0.9784], ["C", "2i", 0.4614, 0.073, 0.1223], ["H", "2i", 0.0063, 0.0963, 0.2189], ["H", "2i", 0.0144, 0.8773, 0.1701], ["H", "2i", 0.153, 0.5341, 0.1286], ["H", "2i", 0.2341, 0.3679, 0.9323], ["H", "2i", 0.2668, -0.0088, 0.6361], ["H", "2i", 0.2598, 0.2358, 0.6336], ["H", "2i", 0.2446, 0.8221, 0.961], ["H", "2i", 0.3252, 0.1503, 0.474], ["H", "2i", 0.4302, 0.6858, 0.5222], ["H", "2i", 0.4298, 0.1318, 0.2172], ["H", "2i", 0.4646, 0.5156, 0.2473], ["N", "2i", 0.0746, 0.3803, 0.3267], ["N", "2i", 0.1774, 0.8413, 0.3446]], "relaxed_in": "r²SCAN+rVV10", "starting_structure": "a measured one from the Crystallography Open Database"}, "values": {"filled_shells": {"C 2p": {"electrons_per_atom": 2.8, "centre_eV": -4.53, "lower_mark_eV": -8.9, "upper_mark_eV": -0.9}, "H 1s": {"electrons_per_atom": 0.7, "centre_eV": -5.16, "lower_mark_eV": -9.3, "upper_mark_eV": -2.2}, "N 2p": {"electrons_per_atom": 3.6, "centre_eV": -2.86, "lower_mark_eV": -8.3, "upper_mark_eV": -0.2}}, "shares_within_0.3_eV_of_the_valence_band_top_percent": {"N 2p": 44, "C 2p": 40, "H 1s": 6, "the rest": 10}, "shares_within_0.3_eV_of_the_conduction_band_bottom_percent": {"C 2p": 59, "N 2p": 32, "H 1s": 5, "the rest": 4}, "shares_of_the_highest_filled_state_percent": {"N 2p": 47, "C 2p": 38, "H 1s": 7, "the rest": 9}, "shares_of_the_lowest_empty_state_percent": {"C 2p": 57, "N 2p": 32, "H 1s": 6, "the rest": 4}}, "ground_state": {"method": "r²SCAN+rVV10", "program": "our DFT code", "energy_above_hull_meV_per_atom": 187, "magnetic_order": "none"}, "run_times": {"this_property": ["Our DFT code, r²SCAN+rVV10 single point with density of states (48 atoms, 60 k-points, 480-point k-mesh for the density of states): 90 s on 16 vCPUs (AMD EPYC)."]}}